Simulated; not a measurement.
{"formula": "K4U3TiN8", "space_group": "C2", "property": "magnetic ground state among collinear orders", "method": {"name": "r²SCAN", "program": "dft", "known_error": "On compounds of Ce, Yb and the actinides in our tests, it told rightly whether a magnet has a net moment or is an antiferromagnet in 29 of 41, and gave moments to 30 of 43 that have no magnetic order. Its competing phases and elements may have used any of our builds. Put on one zero, their energies agreed within 0.13 meV per atom in nine of ten, but about one magnetic run in fifty ended in another state."}, "notes": ["The moments are spins alone, and a site's is that within a sphere whose radius is about 0.4 of its atom's shortest bond.", "A label such as U2 counts that element's sites, in the structure's order.", "The values with spin–orbit coupling rest on a further run, with no atom moved and the spins started along c. All the others leave it out. A small change in an actinide's spin doesn't show that the coupling matters little.", "A partly filled 5f shell has several states in r²SCAN, and a calculation can end in one that is up to 0.1 eV per atom above the lowest, with another gap and another ranking of the magnetic orders. An order of the 5f electrons can distort a crystal far more here than it really does: in our tests it strained a cubic one by 3.5%. In our tests against measurement, r²SCAN bound U₂N₃ too strongly, by 0.12 to 0.15 eV per atom, though it had UN's formation energy right.", "The moments on uranium are the spins alone, without the orbital moment, which opposes the spin and is usually as large or larger. The real moments on uranium, and their order, may be quite different, or they may vanish.", "r²SCAN puts the filled 5f levels of uranium too high and the empty ones too low, so the real gap may be much wider than r²SCAN's.", "The ground state's two gaps alone don't show whether spin–orbit coupling has inverted the bands.", "With spin–orbit coupling a gap in r²SCAN is usually too narrow, unless the bands are inverted, so it needn't be nearer the real one than the gap without."], "caution": "Some of these results are doubtful; see the notes after them.", "values": {"magnetic_order": "antiferromagnetic", "kind_of_order_is_decided_in_this_method": false, "net_moment_μB_per_formula_unit": 0.0, "site_moments_μB": {"U2": [0.86, -0.86]}, "with_spin_orbit": {"sizes_of_spin_moments_μB": {"U": {"from": 0.0, "to": 0.76}}}, "without_it_on_the_same_k_points": {"sizes_of_spin_moments_μB": {"U": {"from": 0.0, "to": 0.86}}}, "list_of_orders_from_another_structure_or_filling": [{"order": "spins opposed in none of the U–U pairs at 3.42 Å and all at 6.65 Å", "energy_meV_per_magnetic_atom": -0.2}, {"order": "parallel spins", "energy_meV_per_magnetic_atom": 0}, {"order": "spins opposed in 2/3 of the U–U pairs at 3.42 Å and 2/3 at 6.65 Å", "energy_meV_per_magnetic_atom": 3.5}, {"order": "spins opposed in 2/3 of the U–U pairs at 3.42 Å and 1/3 at 6.65 Å", "energy_meV_per_magnetic_atom": 3.6}]}, "structure": {"cell": {"a": 11.877, "b": 6.961, "c": 7.504, "beta": 122.31}, "sites": [["K", "2a", 0, 0, 0], ["K", "2a", 0, 0.4891, 0], ["K", "4c", 0.2443, 0.7641, 0.994], ["U", "2b", 0, 0.5123, 0.5], ["U", "4c", 0.2465, 0.7566, 0.4947], ["Ti", "2b", 0, 0.0478, 0.5], ["N", "4c", 0.0213, 0.251, 0.3399], ["N", "4c", 0.0302, 0.7274, 0.3246], ["N", "4c", 0.2096, 0.0103, 0.652], ["N", "4c", 0.2187, 0.5111, 0.6648]], "relaxed_in": "r²SCAN", "starting_structure": "a calculated one from the Alexandria database"}, "ground_state": {"method": "r²SCAN", "program": "dft", "energy_above_hull_meV_per_atom": 35}, "notes_on_the_results": {"notes": ["By their coarse meshes of k-points, the list's energies can be several meV off.", "The runs in the list of orders had another structure, spin state or filling of the orbitals than the ground state, so their energies don't measure the coupling of its spins.", "The crystal's relaxation began in space group R-3m with 16 atoms in the primitive cell, and didn't keep that symmetry.", "The magnetic order is undecided, since the orders that were compared may have ended in different structures or states. The values are for the one that ends lowest. Spins are opposed in all of the U2–U2 pairs at 3.48 Å.", "This is the lowest state found from nine collinear starts. The list's distances and energies, per magnetic atom, are from rougher runs with fewer k-points, on the structure to which parallel spins first relaxed. The order that ends lowest has all at 3.42 Å and all at 6.65 Å opposed. With the two compared states relaxed and with the full k-points, this state lies 10.1 meV per magnetic atom below parallel spins. The list leaves out further states, from +4.6 up. In the list, the states at −0.2 and 0 are metals. The atoms that count as magnetic here are 2/3 of the U.", "This order ends lower than any in the list, after a relaxation that strains the crystal by up to 1.8% and shifts atoms by up to 0.29 Å.", "Parallel spins gain 70 meV per magnetic atom when they are relaxed from this order's own structure. The comparison of the orders is with that state. Much of that gain may come from another filling of the f orbitals."]}}